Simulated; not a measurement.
{"material": "amorphous Ti₀.₈Er₀.₂O₁.₆₃N₀.₁₈ on monolayer MoS₂", "family": "amorphous insulators on monolayer channels", "design": {"channel": "MoS2", "host": "Ti", "guest": "Er", "share": 0.2, "nitrogen": 0.1}, "what": "one periodic stack of amorphous Ti₀.₈Er₀.₂O₁.₆₃N₀.₁₈ and monolayer MoS₂, with two interfaces", "formula": "Er8Mo12Ti33H8N8O70S24", "method": "A stack is periodic, with one perfect trigonal prismatic sheet of 12 formula units between the two faces of a film of the insulator. The film was melted and quenched alone by the learned potential PET-MAD, with every mass set to 25 u, and four hydrogens on each face, which extra anions balance (two H₂O in an oxide). Restraints kept it within 21 Å, the anions apart, and each hydrogen on an anion near its face. That potential, with D3's dispersion, laid the sheet on the film and set the stack's height. Then r²SCAN+rVV10 relaxed its atoms for up to about eight steps at Γ, and r²SCAN at one other k-point lined up the sheet and the film's middle by the potentials at their atoms. The insulator's edges are medians over 6 cells of the glass alone, which PET-MAD quenched and r²SCAN relaxed. They are from PBE0 with 1/ε∞ of exact exchange, in one snapshot of PET-MAD's zero-point and 300 K vibrations. The sheet is cut from the 2H crystal, as r²SCAN+rVV10 relaxes that. Its edges are the free sheet's in HSE06, each moved as spin–orbit coupling moves r²SCAN's. The code is our DFT code, but for the crystal, the spin–orbit shifts and the glass's ε∞, which are VASP's.", "check_against_measurements": {"summary": "This method failed its check, against 20 barriers for holes by photoemission on MoS₂ and WS₂ of one or more layers. A change of insulator was 1.31 eV off (root mean square), where 0.5 was allowed and predicting no change gives 1.28. The values were 1.0 eV off, and the worst, one each of TiO₂ and ZnO, 2.5 eV. Three changes of channel on silica were 0.95 eV off, against 0.57. Six conduction edges by internal photoemission were from 0.4 eV too low to 1.4 eV too high. These figures are from before hydrogen was tethered to the anions in the melt. The channel's gap, which the barrier for electrons subtracts, is unchecked, as are the density, the permittivity and the bonds.", "properties": {}}, "known_limit": "Where our DFT code holds a lanthanide's 4f shell in the core, it uses pslibrary's PAW files with an added f projector. That projector was set by agreement with VASP, so a repeat in VASP isn't wholly independent.", "caveats": ["The barriers rest on the dipoles of the film's faces, which the potential and the assumed amount of hydrogen set, and the standard errors leave that out. The potential feels no long-range field, and nothing keeps a film unpolarised. So a stack's barriers are for the film's middle, between faces whose own can differ by 2 eV. An insulator that is grown on a sheet may meet it quite differently, and its screening of the sheet's gap isn't included.", "A stack has a gap if r²SCAN gives it over 0.3 eV at its one k-point. The others are averaged in, and the mean is unsound if they are the majority.", "The learned potential treated Er as Y. DFT has Er with its 4f shell in the core, so the edges leave out any 4f levels.", "By our own rule, a cell is partly crystallised if its cations' strongest Bragg peak is over half a perfect crystal's. Glassy ones have 0.15 to 0.4 of it, and some lie between.", "The hybrid's gaps of these glasses can miss those of real films by about 2 eV either way. Silica's is 9.9 eV against a measured 8.9 (Afanas'ev and Stesmans, 2000).", "The quick quench leaves defects in some films, such as molecules of water, or silicon with under four anions."], "against_photoemission": "This very pair wasn't compared. In the check's TiO₂ on monolayer MoS₂, the barrier for holes is within 0.1 eV of one group's measured value. In the check's TiO₂ on multilayer MoS₂, the barrier for holes is 2.49 eV above one group's measured value. Those two groups' measurements conflict by about 2.5 eV, once the calculated change with thickness is allowed for. Nitrogen moves the valence edge, and this design may miss by another amount.", "this_stack": {"electron_barrier_ev": 1.18, "hole_barrier_ev": 0.795, "r2scan_gap_at_one_k_point_ev": 1.784}, "mean_of_all_stacks": {"electron_barrier_ev": 0.804, "hole_barrier_ev": 1.172, "percent_with_a_gap": 93.75}, "partly_crystallised": false, "strongest_bragg_peak_of_the_cations": 0.269, "closest_pair_across_without_hydrogen": {"atoms": "S–O", "angstrom": 2.94}, "hydrogens_on_no_anion": 0, "oxygens_with_two_or_more_hydrogens": 1, "quench_ps": 14.4, "structure_from_learned_potential": {"lattice_angstrom": [[11.0, 0.0, 0.0], [-5.5, 9.526, 0.0], [0.0, 0.0, 22.925]], "sites_fractional": [["Mo", 0.1635, 0.6638, 0.0615], ["S", 0.8311, 0.3296, 0.9946], ["S", 0.8288, 0.3315, 0.1306], ["Mo", 0.3323, 0.9983, 0.0609], ["S", 0.9973, 0.6632, 0.9932], ["S", 0.9971, 0.6645, 0.129], ["Mo", 0.1654, 0.1657, 0.0616], ["S", 0.8302, 0.8313, 0.9935], ["S", 0.8311, 0.8295, 0.1296], ["Mo", 0.3312, 0.4965, 0.0619], ["S", 0.9961, 0.1666, 0.9969], ["S", 0.9992, 0.1645, 0.1302], ["Mo", 0.4982, 0.8307, 0.0615], ["S", 0.1615, 0.4939, 0.9955], ["S", 0.1656, 0.4994, 0.1305], ["Mo", 0.498, 0.3312, 0.0613], ["S", 0.1638, 0.9985, 0.9933], ["S", 0.1648, 0.9977, 0.1275], ["Mo", 0.6648, 0.6635, 0.0614], ["S", 0.3305, 0.3305, 0.9932], ["S", 0.3318, 0.3307, 0.1294], ["Mo", 0.8301, 0.9966, 0.0627], ["S", 0.4979, 0.6632, 0.994], ["S", 0.4987, 0.6644, 0.1293], ["Mo", 0.6645, 0.1638, 0.0624], ["S", 0.3311, 0.8303, 0.9935], ["S", 0.3313, 0.8315, 0.129], ["Mo", 0.8302, 0.497, 0.0614], ["S", 0.5009, 0.1655, 0.9942], ["S", 0.4974, 0.1647, 0.1293], ["Mo", 0.9965, 0.8298, 0.0608], ["S", 0.6645, 0.4973, 0.9932], ["S", 0.664, 0.4974, 0.1291], ["Mo", 0.9962, 0.3312, 0.064], ["S", 0.665, 0.9978, 0.9941], ["S", 0.6634, 0.9969, 0.1302], ["O", 0.9101, 0.6304, 0.5449], ["O", 0.8069, 0.3714, 0.4777], ["Ti", 0.9373, 0.5447, 0.7001], ["O", 0.7437, 0.2526, 0.5948], ["O", 0.6201, 0.6831, 0.5379], ["Er", 0.3244, 0.6011, 0.4378], ["O", 0.1261, 0.9852, 0.655], ["Ti", 0.6573, 0.3687, 0.4257], ["Ti", 0.8005, 0.4405, 0.551], ["O", 0.6311, 0.2536, 0.8385], ["O", 0.3778, 0.163, 0.7579], ["Ti", 0.9222, 0.3568, 0.4124], ["O", 0.5045, 0.4353, 0.4334], ["O", 0.5048, 0.199, 0.4609], ["Ti", 0.486, 0.7424, 0.5631], ["O", 0.1645, 0.6522, 0.4835], ["Ti", 0.1172, 0.2385, 0.3926], ["O", 0.0525, 0.6674, 0.6486], ["N", 0.0221, 0.1379, 0.8685], ["O", 0.5636, 0.7297, 0.8415], ["O", 0.1409, 0.7716, 0.825], ["O", 0.929, 0.3515, 0.6815], ["O", 0.4781, 0.022, 0.5488], ["Ti", 0.1585, 0.995, 0.5021], ["O", 0.2897, 0.1086, 0.5519], ["O", 0.5721, 0.0139, 0.4105], ["Ti", 0.6753, 0.272, 0.6673], ["Ti", 0.7198, 0.2015, 0.7856], ["Er", 0.3174, 0.6877, 0.6873], ["O", 0.2696, 0.2106, 0.3388], ["O", 0.8766, 0.0348, 0.2461], ["O", 0.4431, 0.4289, 0.8425], ["N", 0.0817, 0.267, 0.5711], ["N", 0.0291, 0.2898, 0.4515], ["N", 0.1109, 0.9734, 0.7824], ["Ti", 0.7224, 0.9206, 0.6652], ["O", 0.6632, 0.097, 0.2937], ["O", 0.304, 0.8874, 0.7083], ["O", 0.6263, 0.4391, 0.5397], ["O", 0.649, 0.1223, 0.7142], ["O", 0.2969, 0.7293, 0.5916], ["O", 0.1916, 0.4611, 0.6683], ["Er", 0.6031, 0.5523, 0.6223], ["O", 0.0147, 0.0408, 0.3529], ["O", 0.7497, 0.9413, 0.3641], ["Ti", 0.8234, 0.0876, 0.3119], ["N", 0.9177, 0.2495, 0.7903], ["O", 0.7982, 0.0338, 0.4853], ["Ti", 0.3818, 0.2792, 0.6945], ["O", 0.8421, 0.6015, 0.8552], ["O", 0.5572, 0.6926, 0.4211], ["N", 0.1824, 0.4081, 0.8153], ["Ti", 0.5303, 0.8515, 0.7971], ["O", 0.3331, 0.5064, 0.5253], ["Ti", 0.1987, 0.0176, 0.3335], ["O", 0.3488, 0.6677, 0.7822], ["O", 0.8969, 0.6707, 0.7425], ["O", 0.761, 0.5607, 0.4248], ["Ti", 0.6649, 0.9073, 0.4396], ["O", 0.9918, 0.4586, 0.5707], ["Ti", 0.9258, 0.274, 0.6106], ["Ti", 0.5634, 0.1267, 0.3483], ["O", 0.2584, 0.9255, 0.4543], ["Ti", 0.0179, 0.3173, 0.8584], ["O", 0.3687, 0.0294, 0.3318], ["O", 0.7518, 0.375, 0.7438], ["O", 0.2933, 0.6252, 0.8886], ["O", 0.4408, 0.6173, 0.6291], ["Ti", 0.393, 0.5716, 0.8428], ["Ti", 0.2945, 0.9628, 0.7759], ["Ti", 0.0868, 0.3612, 0.7381], ["O", 0.7395, 0.2818, 0.3796], ["N", 0.1607, 0.1503, 0.4598], ["O", 0.2761, 0.4163, 0.3841], ["N", 0.1862, 0.2413, 0.7255], ["O", 0.5948, 0.8906, 0.6063], ["O", 0.0873, 0.5505, 0.7501], ["O", 0.7012, 0.0151, 0.8223], ["Ti", 0.9697, 0.7778, 0.8075], ["O", 0.7705, 0.4778, 0.6432], ["O", 0.483, 0.8221, 0.4876], ["O", 0.5686, 0.8411, 0.721], ["O", 0.5222, 0.4428, 0.7171], ["O", 0.0185, 0.5353, 0.3915], ["Ti", 0.4505, 0.0075, 0.4752], ["Ti", 0.111, 0.6548, 0.5584], ["O", 0.8559, 0.087, 0.6342], ["Ti", 0.1639, 0.6137, 0.8309], ["Er", 0.9547, 0.8103, 0.6043], ["O", 0.5461, 0.302, 0.3511], ["O", 0.7942, 0.7375, 0.3101], ["O", 0.3699, 0.3512, 0.6144], ["Ti", 0.2534, 0.4248, 0.5972], ["O", 0.5041, 0.5153, 0.3], ["O", 0.4885, 0.2095, 0.6523], ["O", 0.8594, 0.8501, 0.8371], ["Er", 0.6459, 0.4501, 0.8055], ["Ti", 0.1402, 0.7287, 0.4109], ["O", 0.7599, 0.7801, 0.6477], ["O", 0.9902, 0.9635, 0.5358], ["O", 0.8109, 0.8151, 0.4426], ["Ti", 0.8676, 0.0112, 0.8149], ["Ti", 0.0674, 0.0445, 0.7155], ["O", 0.9584, 0.2512, 0.3454], ["Ti", 0.8916, 0.8565, 0.3703], ["Ti", 0.4297, 0.3835, 0.355], ["Er", 0.396, 0.3092, 0.5118], ["O", 0.284, 0.7394, 0.3791], ["Ti", 0.6587, 0.6331, 0.4625], ["Er", 0.3276, 0.9781, 0.616], ["O", 0.1464, 0.8438, 0.5577], ["O", 0.0618, 0.8409, 0.3753], ["O", 0.3632, 0.1162, 0.8699], ["Er", 0.2469, 0.2231, 0.8231], ["Ti", 0.0028, 0.1425, 0.5058], ["O", 0.0111, 0.4844, 0.8716], ["O", 0.4283, 0.9385, 0.814], ["O", 0.8785, 0.9905, 0.7344], ["O", 0.1291, 0.9706, 0.2601], ["H", 0.1805, 0.9598, 0.2284], ["H", 0.8157, 0.7755, 0.2711], ["H", 0.9644, 0.0343, 0.2454], ["H", 0.6009, 0.593, 0.3025], ["H", 0.0189, 0.0791, 0.9035], ["H", 0.3485, 0.0707, 0.9074], ["H", 0.4675, 0.1608, 0.8611], ["H", 0.89, 0.5544, 0.8715]]}, "structure_after_r2scan": {"lattice_angstrom": [[11.0, 0.0, 0.0], [-5.5, 9.526, 0.0], [0.0, 0.0, 22.925]], "sites_fractional": [["Mo", 0.1611, 0.6304, 0.0608], ["S", 0.8287, 0.2958, 0.9936], ["S", 0.8268, 0.2974, 0.1304], ["Mo", 0.329, 0.9634, 0.061], ["S", 0.994, 0.6304, 0.9929], ["S", 0.9944, 0.63, 0.1291], ["Mo", 0.1622, 0.131, 0.0619], ["S", 0.827, 0.7975, 0.9935], ["S", 0.8276, 0.795, 0.1303], ["Mo", 0.3273, 0.4631, 0.0615], ["S", 0.9925, 0.1297, 0.9967], ["S", 0.9964, 0.1304, 0.1305], ["Mo", 0.4942, 0.7967, 0.0612], ["S", 0.1586, 0.4604, 0.9938], ["S", 0.1622, 0.4655, 0.1301], ["Mo", 0.4947, 0.2972, 0.0612], ["S", 0.1609, 0.964, 0.9929], ["S", 0.1623, 0.9626, 0.1281], ["Mo", 0.6609, 0.6298, 0.0614], ["S", 0.3272, 0.2969, 0.993], ["S", 0.3288, 0.2975, 0.1298], ["Mo", 0.8268, 0.9623, 0.0631], ["S", 0.494, 0.6295, 0.9933], ["S", 0.4943, 0.6301, 0.1295], ["Mo", 0.6619, 0.1297, 0.062], ["S", 0.3284, 0.7976, 0.9928], ["S", 0.3276, 0.7968, 0.1293], ["Mo", 0.8276, 0.4633, 0.061], ["S", 0.497, 0.1307, 0.9936], ["S", 0.4944, 0.1302, 0.1295], ["Mo", 0.9936, 0.796, 0.0611], ["S", 0.661, 0.4636, 0.9927], ["S", 0.6611, 0.4633, 0.1294], ["Mo", 0.9941, 0.2972, 0.0632], ["S", 0.6624, 0.9635, 0.9937], ["S", 0.6596, 0.9624, 0.1304], ["O", 0.9085, 0.6406, 0.5438], ["O", 0.8029, 0.3776, 0.4777], ["Ti", 0.938, 0.5568, 0.7005], ["O", 0.7404, 0.2607, 0.5942], ["O", 0.6222, 0.6948, 0.5385], ["Er", 0.3276, 0.6133, 0.4396], ["O", 0.1284, 0.9921, 0.6528], ["Ti", 0.6534, 0.3746, 0.4265], ["Ti", 0.8021, 0.4514, 0.5511], ["O", 0.6336, 0.2689, 0.8366], ["O", 0.3819, 0.1747, 0.7565], ["Ti", 0.9185, 0.3625, 0.4133], ["O", 0.5004, 0.4424, 0.4359], ["O", 0.503, 0.2082, 0.4645], ["Ti", 0.4864, 0.745, 0.5618], ["O", 0.1683, 0.6625, 0.4843], ["Ti", 0.1172, 0.2483, 0.3948], ["O", 0.0435, 0.679, 0.647], ["N", 0.031, 0.1519, 0.8653], ["O", 0.5623, 0.7454, 0.8469], ["O", 0.1415, 0.7835, 0.8242], ["O", 0.938, 0.3581, 0.6796], ["O", 0.4777, 0.0245, 0.5508], ["Ti", 0.1611, 0.0056, 0.5025], ["O", 0.2927, 0.1153, 0.5528], ["O", 0.5697, 0.0217, 0.4121], ["Ti", 0.6727, 0.2795, 0.6659], ["Ti", 0.7247, 0.216, 0.7848], ["Er", 0.3623, 0.7204, 0.6854], ["O", 0.2659, 0.2214, 0.3401], ["O", 0.8743, 0.0359, 0.2497], ["O", 0.4462, 0.4409, 0.8371], ["N", 0.0877, 0.2816, 0.574], ["N", 0.0231, 0.2941, 0.4537], ["N", 0.1155, 0.9851, 0.7791], ["Ti", 0.7261, 0.9289, 0.6643], ["O", 0.6587, 0.1021, 0.295], ["O", 0.3151, 0.8998, 0.7075], ["O", 0.6264, 0.4509, 0.5394], ["O", 0.6519, 0.1336, 0.7141], ["O", 0.2928, 0.7326, 0.5946], ["O", 0.2101, 0.4908, 0.6718], ["Er", 0.6093, 0.5611, 0.6214], ["O", 0.0175, 0.048, 0.3582], ["O", 0.7516, 0.9518, 0.3661], ["Ti", 0.8198, 0.0957, 0.3132], ["N", 0.9226, 0.2615, 0.7887], ["O", 0.7973, 0.0391, 0.4877], ["Ti", 0.3866, 0.2883, 0.6921], ["O", 0.8395, 0.6105, 0.8523], ["O", 0.5559, 0.7007, 0.4222], ["N", 0.1872, 0.4193, 0.8119], ["Ti", 0.5354, 0.8668, 0.8014], ["O", 0.3354, 0.5295, 0.5286], ["Ti", 0.1941, 0.0268, 0.3341], ["O", 0.3523, 0.6818, 0.7814], ["O", 0.8964, 0.6835, 0.741], ["O", 0.757, 0.567, 0.4238], ["Ti", 0.6664, 0.9149, 0.4412], ["O", 0.9878, 0.4664, 0.57], ["Ti", 0.9241, 0.2819, 0.6086], ["Ti", 0.5594, 0.1322, 0.35], ["O", 0.2577, 0.9336, 0.4546], ["Ti", 0.0248, 0.33, 0.8554], ["O", 0.3637, 0.0381, 0.3342], ["O", 0.7572, 0.3871, 0.742], ["O", 0.2897, 0.6268, 0.888], ["O", 0.4488, 0.6203, 0.6295], ["Ti", 0.3943, 0.5833, 0.8408], ["Ti", 0.2989, 0.9745, 0.7744], ["Ti", 0.0964, 0.3804, 0.7347], ["O", 0.7365, 0.2883, 0.3797], ["N", 0.1651, 0.1642, 0.4627], ["O", 0.275, 0.4276, 0.3879], ["N", 0.1921, 0.2529, 0.7219], ["O", 0.5709, 0.8826, 0.6161], ["O", 0.0797, 0.5573, 0.7514], ["O", 0.7073, 0.0329, 0.8221], ["Ti", 0.9718, 0.7913, 0.8057], ["O", 0.7686, 0.4843, 0.642], ["O", 0.4826, 0.8294, 0.4891], ["O", 0.5832, 0.8509, 0.7266], ["O", 0.5311, 0.4512, 0.714], ["O", 0.0171, 0.5421, 0.3931], ["Ti", 0.4494, 0.0161, 0.4772], ["Ti", 0.1138, 0.6639, 0.5594], ["O", 0.8467, 0.0884, 0.6266], ["Ti", 0.1638, 0.625, 0.8294], ["Er", 0.9581, 0.8182, 0.6034], ["O", 0.5412, 0.3075, 0.3541], ["O", 0.7929, 0.7496, 0.3097], ["O", 0.3773, 0.3625, 0.6119], ["Ti", 0.2608, 0.44, 0.6005], ["O", 0.5041, 0.5227, 0.3022], ["O", 0.485, 0.2102, 0.6502], ["O", 0.8622, 0.866, 0.8338], ["Er", 0.648, 0.4591, 0.8026], ["Ti", 0.1408, 0.7348, 0.4112], ["O", 0.7631, 0.7886, 0.6453], ["O", 0.9932, 0.9726, 0.5368], ["O", 0.8099, 0.8213, 0.4438], ["Ti", 0.8739, 0.0289, 0.8118], ["Ti", 0.0713, 0.0559, 0.7125], ["O", 0.9572, 0.2572, 0.3469], ["Ti", 0.8912, 0.863, 0.3716], ["Ti", 0.4258, 0.3915, 0.3575], ["Er", 0.3997, 0.3158, 0.5146], ["O", 0.2851, 0.7446, 0.3801], ["Ti", 0.6575, 0.6388, 0.4625], ["Er", 0.3248, 0.9813, 0.6159], ["O", 0.1481, 0.8514, 0.5575], ["O", 0.0609, 0.8455, 0.3744], ["O", 0.3592, 0.1294, 0.8687], ["Er", 0.2525, 0.238, 0.8183], ["Ti", 0.0047, 0.151, 0.5091], ["O", 0.0127, 0.493, 0.8704], ["O", 0.4289, 0.9503, 0.8165], ["O", 0.8838, 0.0075, 0.7307], ["O", 0.1222, 0.987, 0.2606], ["H", 0.1645, 0.9688, 0.2272], ["H", 0.8032, 0.7975, 0.273], ["H", 0.9656, 0.0418, 0.2485], ["H", 0.602, 0.5989, 0.304], ["H", 0.0296, 0.0896, 0.8985], ["H", 0.3374, 0.0704, 0.9027], ["H", 0.463, 0.1715, 0.8613], ["H", 0.8873, 0.5641, 0.8691]]}, "definitions": "The barrier for holes is the channel's valence edge less the insulator's, and that for electrons is the insulator's conduction edge less the channel's. By our own rule, the glass's valence edge passes over one filled level for every 20 anions, which in oxides usually puts it 0.2 to 0.7 eV under the highest, and with nitrogen can put it further. Its conduction edge passes over up to as many empty levels that are spread over fewer than ten atoms.", "run_times": ["r²SCAN and HSE06 on the channel in our DFT code, 2 runs (3 to 12 atoms): 8 to 30 s each on 16 vCPUs (AMD EPYC, Intel Xeon).", "melt, quench and vibrations of the glass with PET-MAD, 6 runs (104 atoms): 1,837 to 2,797 s each on 4 vCPUs (AMD EPYC).", "r²SCAN relaxation of the glass in our DFT code, 6 runs (104 atoms): 182 to 659 s each on 16 vCPUs (AMD EPYC).", "levels of the glass in our DFT code, once with HSE06 and twice with dielectric-dependent PBE0, 6 runs (104 atoms): 311 to 528 s each on 16 vCPUs (AMD EPYC, Intel Xeon).", "melt and quench of the film with PET-MAD, 16 runs (127 atoms): 792 to 2,170 s each on 4 vCPUs (AMD EPYC, Intel Xeon).", "relaxation of the sheet on the film with PET-MAD and D3, 16 runs (163 atoms): 271 to 661 s each on 4 vCPUs (AMD EPYC, Intel Xeon).", "r²SCAN+rVV10 relaxation of the stack in our DFT code, 16 runs (163 atoms): 82 to 175 s each on 16 vCPUs (AMD EPYC)."]}